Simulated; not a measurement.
{"formula": "Ru2VGe", "space_group": "Fm-3m", "property": "relaxed structure and ground state", "method": {"name": "PBEsol", "program": "dft", "in_general": "The crystal is relaxed with density functional theory in a plane-wave PAW code, using PBEsol, a GGA functional, with spin. DFT starts from a learned potential's guess (PET-MAD or PET-OMat) where that lies near the starting structure, and from the starting structure too where the guess goes far. A few collinear magnetic orders are tried wherever a moment survives, and the relaxation keeps the starting symmetry unless such an order lowers it. All this is at 0 K, for perfectly ordered crystals, without zero-point energy, spin–orbit coupling, a Hubbard U or long-range dispersion forces."}, "values": {"volume_Å3_per_atom": 13.19, "density_g_per_cm3": 10.26, "formation_energy_eV_per_atom": -0.37, "band_gap_eV": 0.0, "magnetic_order": "antiferromagnetic", "net_spin_moment_μB_per_formula_unit": 0.0, "largest_atomic_spin_moment_μB": 0.85}, "structure": {"cell": {"a": 5.953}, "sites": [["Ru", "8c", 0.25, 0.25, 0.25], ["V", "4a", 0, 0, 0], ["Ge", "4b", 0.5, 0.5, 0.5]], "relaxed_in": "PBEsol", "starting_structure": "a calculated one from the Materials Project", "before_relaxation": {"space_group": "Fm-3m", "cell": {"a": 5.99}, "sites": [["Ru", "8c", 0.25, 0.25, 0.25], ["V", "4a", 0, 0, 0], ["Ge", "4b", 0.5, 0.5, 0.5]]}}, "notes_on_the_results": {"notes": ["Relaxed Ru₂VGe: space group Fm-3m, 4 atoms in the primitive cell, 13.19 Å³ per atom, 10.26 g/cm³", "Neighbours: Ru has 4 V at 2.58 Å, 4 Ge at 2.58 Å and 6 Ru at 2.98 Å. V has 8 Ru at 2.58 Å and 6 Ge at 2.98 Å. Ge has 8 Ru at 2.58 Å and 6 V at 2.98 Å.", "Formation energy: −0.370 eV per atom, from hcp Ru (space group P6_3/mmc), bcc V (space group Im-3m) and Ge (space group Fd-3m).", "Magnetism: antiferromagnetic, with no net moment. Spins are opposed in 2/3 of the V–V pairs at 4.21 Å and in none at 5.95 Å. The spins form alternating (100) layers, 3.0 Å apart. The moments within atomic spheres, whose radii are about 0.4 of each atom's shortest bond and so grow with it, are V ±0.85 μB.", "This is the lowest state found from six collinear starts. On the structure relaxed from parallel spins, rougher runs with fewer k-points give the states these energies in meV per V, by the share of V–V pairs that are opposed: this order (2/3 at 4.21 Å and none at 5.96 Å), −4.6; parallel, 0; 7/12 at 4.21 Å and half at 5.96 Å, +8.4; 2/3 at 4.21 Å and 1/3 at 5.96 Å, +13.3. With each relaxed and with the full k-points, this state lies 5.6 meV per V below parallel spins. The list leaves out further states, from +15.5 up.", "Band gap (PBEsol): none, so it is a metal. The density of states at the Fermi level, averaged over about 0.1 eV, is 0.60 per eV per atom."]}, "run_times": {"this_calculation": ["The learned potential PET-OMat, first guess at the structure, which DFT may not use (4 atoms): 8 s on 4 vCPUs (Intel Xeon).", "PBEsol single point, 10 runs: from 3 s (4 atoms, 6×6×6 k-mesh, spin-polarised) to 21 s (8 atoms, 2,048 k-points, spin-polarised) on 4 vCPUs, summing to 80 s.", "PBEsol single point (16 atoms, 256 k-points, spin-polarised, light settings): 38 s on 16 vCPUs (Intel Xeon).", "PBEsol relaxation, 2 runs (4 atoms, spin-polarised, 4 steps): 5 s (9×9×9 k-mesh) and 17 s (16×16×16 k-mesh) on 4 vCPUs.", "PBEsol relaxation (8 atoms, 2,048 k-points, spin-polarised, 4 steps): 15 s on 16 vCPUs (AMD EPYC).", "PBEsol single point with band energies (8 atoms, 2,048 k-points, bands at 207 k-points, spin-polarised): 11 s on 16 vCPUs (AMD EPYC).", "Together these used 24 vCPU-minutes."]}}